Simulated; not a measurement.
{"formula": "TlYBr4", "space_group": "C2/m", "property": "refractive index and optical absorption", "method": {"name": "r²SCAN+rVV10 by independent particles, moved to HSE06's gap, without excitons, local fields, phonons or spin–orbit coupling", "program": "dft", "known_error": "In our tests on 54 crystals with direct gaps over 1.2 eV, it missed the refractive index measured below the gap by 3% on average, while Abbe numbers were about a quarter too high, and absorption near the edge was often only half the measured."}, "notes": ["Local fields would lower the index and the absorption most for light polarised perpendicular to its layers. In our tests on four layered semiconductors, that index less the one within the layers was 0.2 to 0.6 too high, so a large birefringence may be half the real one, and a small one many times too small or of the wrong sign. If p, d or f levels of Tl form a band edge, spin–orbit coupling mixes them, which can brighten a weak or forbidden transition, though not one that parity forbids, and can shrink the spread between polarisations.", "The onsets share the error of HSE06's gap. In our tests on 150 semiconductors to which it gave 1 to 4 eV, HSE06 missed the measured gap by 0.3 eV on average, and was up to about 1 eV too narrow in ionic ones.", "In our tests on five halides of Tl or Pb, HSE06's gap with the coupling was 0.4 to 1.0 eV narrower than the measured one.", "Coordinates of k are in the reciprocal axes of the conventional cell.", "The remaining notes are on the crystal's structure and ground state.", "The gap of a halide in r²SCAN+rVV10 is typically 25 to 35% too narrow, by our tests."], "caution": "Some of these results are doubtful; see the notes after them.", "structure": {"cell": {"a": 12.388, "b": 4.206, "c": 8.294, "beta": 105.35}, "sites": [["Tl", "2a", 0, 0, 0], ["Y", "2d", 0, 0.5, 0.5], ["Br", "4i", 0.1255, 0, 0.4083], ["Br", "4i", 0.3625, 0, 0.1798]], "relaxed_in": "r²SCAN+rVV10", "starting_structure": "a calculated one from the Alexandria database"}, "values": {"refractive_index_at_long_wavelengths": 1.97, "electronic_permittivity": 3.86, "refractive_index_at_589_nm": 2.03, "refractive_index_at_589_nm_by_polarisation": {"perpendicular to the bc plane": 1.97, "along b": 2.01, "along c": 2.1}, "birefringence_at_long_wavelengths": 0.115, "birefringence_at_589_nm": 0.136, "abbe_number": 21, "onset_of_direct_absorption_at_1_per_μm_eV": 4.58, "onset_above_band_gap_eV": 1.04, "onset_of_direct_absorption_at_10_per_μm_eV": 4.92, "direct_absorption_at_589_nm_per_μm": 0, "efficiency_of_an_ideal_solar_cell_0.5_μm_thick_by_direct_absorption_percent": 0.1}, "ground_state": {"method": "r²SCAN+rVV10", "program": "dft", "energy_above_hull_meV_per_atom": 57, "magnetic_order": "none"}, "notes_on_the_results": {"notes": ["Every transition is moved up by 0.59 eV, which makes the least direct gap 3.66 eV, as in HSE06. The band gap in HSE06 is 3.55 eV, and without phonons nothing is absorbed between the two.", "The transition across r²SCAN+rVV10's least direct gap, at the zone-boundary point k = (1, 0, −0.5), is weak: its Kane energy 2|p|²/m is 0.18 eV, as a mean over polarisations. The first transition at that point whose mean Kane energy is 1 eV or more lies 1.50 eV higher.", "Direct absorption that is under 1 per μm, but can still matter in a thick piece, begins at the least direct gap of 3.66 eV.", "Some polarisation reaches 1 per μm at 3.90 eV, and at 4.81 eV all of them do, a spread of 0.91 eV. The first polarisation lies at 30° from a and the last nearly perpendicular to the bc plane, 54° apart. In between, the strongest absorption falls back to 1.5 per μm, at 4.52 eV.", "Up to 11 eV, the mean ε₂, smoothed by 0.1 eV, has peaks of 4.4 at 5.1 eV, 6.9 at 5.8 eV and 5.7 at 7.1 eV.", "Spin–orbit coupling, which is left out, narrows the least direct gap by 0.06 eV, and may move the onsets by as much."]}, "run_times": {"this_property": ["HSE06 single point with band energies (6 atoms, 60 k-points, bands at 2 k-points): 13 s on 16 vCPUs (Intel Xeon).", "r²SCAN+rVV10 single point with independent-particle optics (6 atoms, 108 k-points, 68 bands, k·p interpolation between the k-points): 67 s on 4 vCPUs (Intel Xeon).", "r²SCAN+rVV10 single point with independent-particle optics (6 atoms, 108 k-points, 1 k-point for the optics, 20 empty bands): 36 s on 4 vCPUs (Intel Xeon).", "Together these used 10 vCPU-minutes."]}}